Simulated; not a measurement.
{"material": "amorphous As₂₈Ge₂₃Se₃₂S₁₇", "family": "selector and phase-change alloys", "design": {"base": "Se", "second": "Ge", "second_percent": 23, "third": "S", "third_percent": 17, "fourth": "As", "fourth_percent": 28}, "nominal_atomic_percent": {"As": 28.0, "Ge": 23.0, "S": 17.0, "Se": 32.0}, "method": "One cell of this glass, which learned potentials quenched from the melt and DFT then relaxed. One cell's values scatter about the glass's. The melts were cooled under a load, which was chosen to bring six trial glasses near their measured densities. So fast a quench leaves more disorder than a real glass has, and the composition may really crystallise or unmix. VASP then calculated the cells in r²SCAN+rVV10 at one k-point, without spin. A cell counts as relaxed if no force is over 0.15 eV/Å. A learned potential proposes how the ions follow a strain or a field, and directions in which it slides are pinned. That can leave one cell's modulus a fifth too high. The moduli are Voigt's averages, an upper bound. Neighbours are counted within 0.4 Å of the sum of their covalent radii but not across four-membered rings, and their means are over the atoms. The mean bond length averages each kind of bond's median. The formation energy is from the elements' crystals and molecules, whose runs had their own cutoff and k-meshes, with no correction. The electrons' responses are plain r²SCAN's. The spectrum is of independent electrons on a finer mesh, with the empty bands raised by HSE06's shift. Tauc's line is fitted where α is 100,000 to 400,000 per cm. The index is at 1550 nm, from that spectrum alone. The index leaves out the defects' absorption, below the Tauc gap or under 0.25 eV in r²SCAN. A nearly gapless cell's index can be a fifth from the others'.", "check_against_measurements": {"summary": "Against measurements on chalcogenide films and glasses, this method's mean error, and its root-mean-square error in a change, were: density 3% low and 4% (32 cases, and 1 with no value); Young's modulus 14% low and 20% (32 cases); index 7% high and 11% (18 cases); dielectric constant κ 4% high and 24% (8 cases, and 2 with no value); Tauc gap 22% low and 29% (27 cases). Over amorphous materials of all sorts, they were 1% high and 2% for 50 bond lengths, and 1% high and 13% for 53 coordination numbers. Between like materials the Tauc gap did no better than predicting no change. There were too few cases to judge dielectric constant κ. No formation energy or thermal conductivity was compared.", "properties": {"density": {"bar": "met", "least_change_taken_as_resolved": "10%"}, "Young's modulus": {"bar": "missed, with an error in a change of 20%, against a bar of 13% and 44% for predicting no change", "least_change_taken_as_resolved": "22%"}, "refractive index": {"bar": "missed, with an error in a change of 11%, against a bar of 3.5% and 22% for predicting no change", "least_change_taken_as_resolved": "13%"}, "mean bond length": {"bar": "missed, with an error in a change of 2.7% among films, against a bar of 2% and 22% for predicting no change", "least_change_taken_as_resolved": "4%"}, "mean coordination number": {"bar": "missed, with an error in a change of 13% (15% among films), against a bar of 10% and 69% for predicting no change", "least_change_taken_as_resolved": "17%"}}, "failed": {"Tauc gap, between like materials": "an error in a change of 29%, against a bar of 9% and 24% for predicting no change"}}, "atoms_in_the_cell": {"As": 28, "Ge": 23, "S": 17, "Se": 32}, "density_g_per_cm3": 3.827, "youngs_modulus_gpa": 15.711, "mean_coordination": 2.74, "mean_bond_length_angstrom": 2.384, "formation_energy_ev_per_atom": -0.125, "bulk_modulus_gpa": 11.86, "shear_modulus_gpa": 6.141, "failures": [], "structure_from_the_learned_potential": {"cubic_cell_side_angstrom": 14.194, "positions_angstrom": {"As": [[4.58, 4.93, 1.542], [12.631, 9.695, 1.401], [2.697, 11.495, 1.706], [7.192, 12.298, 12.489], [3.701, 9.398, 2.487], [4.17, 10.246, 4.811], [4.344, 11.735, 8.073], [5.488, 5.986, 13.704], [2.131, 8.209, 10.882], [4.711, 12.882, 1.761], [13.157, 2.428, 10.428], [5.802, 9.394, 1.114], [9.024, 13.769, 10.607], [2.199, 12.987, 8.43], [4.751, 11.455, 10.475], [8.185, 12.124, 8.989], [1.65, 5.833, 10.21], [7.051, 0.085, 9.259], [9.731, 8.445, 8.221], [3.426, 0.418, 0.601], [5.348, 11.493, 14.031], [2.99, 11.083, 13.445], [2.155, 4.606, 1.243], [11.672, 8.827, 9.704], [5.536, 13.713, 11.144], [7.062, 10.659, 10.639], [8.348, 4.413, 7.6], [0.917, 9.58, 9.165]], "Ge": [[3.106, 9.615, 8.05], [13.093, 10.138, 5.072], [10.969, 7.454, 6.329], [10.928, 0.39, 9.254], [14.143, 7.386, 0.055], [5.689, 2.769, 1.433], [6.567, 4.918, 10.729], [7.534, 10.59, 2.373], [12.746, 2.223, 2.055], [9.449, 7.017, 11.881], [7.661, 4.731, 13.741], [7.769, 6.148, 5.873], [13.65, 4.073, 13.461], [11.873, 11.889, 7.143], [9.962, 11.795, 1.307], [11.939, 13.858, 1.035], [6.152, 8.851, 4.992], [6.459, 5.127, 4.008], [9.772, 6.025, 8.721], [4.088, 2.383, 4.676], [3.459, 2.337, 7.998], [0.583, 2.871, 4.922], [0.86, 4.899, 7.304]], "S": [[10.774, 1.549, 1.295], [10.945, 10.659, 5.514], [6.106, 7.362, 3.323], [11.414, 12.596, 2.792], [12.635, 7.45, 1.698], [13.037, 4.327, 1.42], [7.97, 12.708, 1.702], [10.69, 5.605, 10.71], [7.911, 3.549, 11.843], [12.217, 2.709, 12.499], [2.111, 1.959, 3.609], [6.591, 7.832, 6.908], [13.396, 6.127, 12.57], [9.47, 7.19, 4.715], [4.193, 0.913, 6.336], [5.621, 1.527, 3.298], [9.43, 9.668, 1.516]], "Se": [[2.192, 6.913, 0.556], [4.233, 8.245, 9.699], [11.674, 11.234, 9.424], [7.321, 7.193, 10.834], [13.016, 0.008, 10.352], [10.892, 14.006, 6.946], [14.112, 0.538, 1.061], [5.287, 1.456, 13.69], [4.476, 4.88, 11.835], [11.364, 5.221, 7.065], [4.324, 4.638, 5.265], [9.419, 6.281, 14.101], [0.805, 2.444, 7.291], [1.25, 11.679, 10.263], [7.63, 10.701, 4.699], [13.26, 7.979, 5.939], [2.682, 8.696, 5.893], [7.99, 3.289, 1.342], [2.867, 5.783, 8.119], [2.44, 13.347, 12.971], [0.488, 5.237, 4.98], [1.722, 3.388, 13.367], [11.13, 2.736, 9.169], [14.13, 11.81, 6.39], [0.065, 10.377, 3.047], [12.643, 2.015, 4.396], [11.079, 12.488, 13.514], [14.11, 9.67, 13.659], [10.411, 9.17, 11.77], [13.698, 5.774, 9.026], [2.968, 0.616, 9.735], [6.11, 4.345, 8.517]]}}, "structure_relaxed_by_dft": {"cubic_cell_side_angstrom": 14.372, "positions_angstrom": {"As": [[4.748, 5.024, 1.439], [12.958, 9.407, 2.071], [2.652, 11.503, 1.708], [7.14, 12.311, 12.561], [3.71, 9.393, 2.453], [4.326, 10.365, 4.688], [4.296, 12.009, 8.073], [5.667, 5.956, 13.714], [2.372, 8.453, 10.91], [4.7, 12.886, 1.646], [13.284, 2.53, 10.891], [5.736, 9.428, 0.972], [8.982, 14.038, 10.877], [2.184, 13.283, 8.507], [4.717, 11.647, 10.484], [8.276, 12.395, 9.191], [1.771, 6.039, 10.366], [7.047, 0.125, 9.418], [9.92, 8.599, 8.296], [3.339, 0.31, 0.645], [5.214, 11.503, 14.045], [2.774, 11.186, 13.604], [2.302, 5.05, 1.101], [11.765, 8.961, 9.953], [5.519, 13.85, 11.295], [7.0, 10.77, 10.618], [8.514, 4.56, 7.696], [0.995, 9.744, 9.241]], "Ge": [[3.142, 9.841, 8.008], [13.18, 10.396, 5.365], [11.133, 7.502, 6.433], [11.022, 0.475, 9.685], [0.253, 7.588, 0.159], [5.652, 2.754, 1.347], [6.669, 4.915, 10.742], [7.592, 10.619, 2.069], [12.945, 2.087, 2.244], [9.515, 7.084, 12.052], [7.784, 4.633, 13.78], [7.905, 6.212, 5.885], [13.788, 4.187, 13.955], [12.032, 12.089, 7.585], [9.912, 11.917, 0.826], [12.029, 13.946, 0.961], [6.3, 8.887, 4.841], [6.619, 5.141, 3.985], [9.902, 6.188, 8.873], [4.12, 2.491, 4.683], [3.57, 2.414, 8.062], [0.616, 2.907, 5.086], [0.901, 4.964, 7.511]], "S": [[10.917, 1.394, 1.642], [11.066, 10.978, 5.89], [6.276, 7.347, 3.228], [11.501, 12.277, 2.361], [14.038, 7.393, 2.289], [13.243, 4.243, 1.771], [7.975, 12.793, 1.553], [10.887, 5.815, 10.859], [8.079, 3.561, 11.826], [12.304, 2.904, 12.927], [2.118, 2.162, 3.629], [6.717, 7.968, 6.819], [13.448, 6.271, 13.144], [9.671, 7.169, 4.785], [4.204, 1.0, 6.33], [5.571, 1.55, 3.248], [9.323, 9.784, 0.815]], "Se": [[2.553, 7.132, 14.202], [4.369, 8.433, 9.553], [11.734, 11.398, 9.826], [7.421, 7.19, 10.903], [13.097, 0.098, 10.825], [11.168, 14.256, 7.387], [14.226, 0.429, 1.075], [5.121, 1.411, 13.828], [4.592, 4.829, 11.878], [11.53, 5.311, 7.285], [4.452, 4.733, 5.26], [9.472, 6.247, 14.253], [0.884, 2.489, 7.451], [1.24, 11.897, 10.302], [7.947, 10.562, 4.374], [13.322, 8.08, 5.682], [2.772, 8.921, 5.833], [8.006, 3.067, 1.136], [2.934, 5.885, 8.249], [2.33, 13.481, 13.146], [0.471, 5.267, 5.193], [1.679, 3.491, 13.706], [11.304, 2.821, 9.549], [14.293, 11.869, 6.83], [14.36, 10.879, 3.392], [12.934, 1.863, 4.593], [11.045, 12.974, 13.391], [13.929, 9.839, 14.231], [10.327, 9.306, 11.913], [13.945, 5.912, 9.21], [3.102, 0.688, 9.82], [6.215, 4.472, 8.504]]}}, "run_times": ["melt and quench on a learned NEP in LAMMPS, and an anneal on PET-MAD-S 1.6, 6 runs (100 atoms): 725 to 844 s each on 4 vCPUs (Intel Xeon).", "r²SCAN+rVV10 relaxation in VASP, 6 runs (100 atoms): 315 to 1,589 s each on 16 vCPUs (AMD EPYC, Intel Xeon).", "r²SCAN response to a field in VASP, 4 runs (100 atoms): 1,253 to 3,720 s each on 16 vCPUs (AMD EPYC, Intel Xeon).", "r²SCAN+rVV10 elastic constants in VASP, 6 runs (100 atoms): 860 to 1,248 s each on 16 vCPUs (AMD EPYC, Intel Xeon).", "HSE06 levels in VASP, 4 runs (100 atoms): 137 to 263 s each on 16 vCPUs (AMD EPYC, Intel Xeon).", "r²SCAN optical spectrum in VASP, 4 runs (100 atoms): 447 to 887 s each on 16 vCPUs (AMD EPYC, Intel Xeon).", "r²SCAN+rVV10 force constants in VASP, 3 runs (100 atoms): 486 to 1,184 s each on 16 vCPUs (AMD EPYC)."]}